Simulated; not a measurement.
{"formula": "Mn4CoIrSi2", "space_group": "P-4m2", "property": "magnetocrystalline anisotropy and orbital moments", "method": {"name": "r²SCAN with spin–orbit coupling, in the projected form, by second variation, summed by tetrahedra, without the spins' canting", "program": "dft", "known_error": "On 20 ferromagnetic metals in our tests, given their measured structures and orders, it had the measured easy direction for 16 and the anisotropy constant within a factor of two for 10, but another order can reverse its sign. r²SCAN has no unique form for spins that can tilt. On 60 random magnets with small cells, in the DFT code but with smearing, older PAW data and coarser k-meshes, the spin–orbit part in its multicollinear form, which we trust less, differed from the projected form's by a median of 21%, and had the other sign for 6."}, "notes": ["With so heavy an element, second variation can be a third off a self-consistent result.", "The anisotropy is for 0 K, and includes the dipolar energy. We haven't tested the orbital moments against measurements.", "The remaining notes are on the crystal's structure and ground state.", "r²SCAN puts the magnetic metals Cr, Fe and Co too low in energy beside many of their compounds, so one that has been made can seem unstable, most of all where that element is among its competing phases.", "r²SCAN can give a metal moments that are too large, or that the real one lacks, and can choose the wrong order.", "r²SCAN's large moments on Mn made several metals' volumes over 5% too large in our tests."], "structure": {"cell": {"a": 4.072, "c": 5.788}, "sites": [["Mn", "1a", 0, 0, 0], ["Mn", "1c", 0.5, 0.5, 0.5], ["Mn", "2g", 0, 0.5, 0.2311], ["Co", "1b", 0.5, 0.5, 0], ["Ir", "1d", 0, 0, 0.5], ["Si", "2g", 0, 0.5, 0.7719]], "relaxed_in": "r²SCAN", "starting_structure": "a calculated one from the Open Quantum Materials Database"}, "values": {"anisotropy_constant_MJ_per_m3": -2.35, "anisotropy_energy_meV_per_magnetic_atom": -0.35, "easy_plane_at_right_angles_to": "c", "direction_is_clear_of_the_k_point_error": true, "field_that_turns_it_out_of_the_plane_T": 9.7, "spin_magnetisation_T": 0.61, "orbital_moments_μB": {"spins along c": {"Mn1": -0.036, "Mn2": 0.047, "Mn3": 0.027, "Co": 0.032, "Ir": -0.023}, "spins along a": {"Mn1": 0.005, "Mn2": 0.035, "Mn3": 0.029, "Co": 0.042, "Ir": -0.017}}}, "ground_state": {"method": "r²SCAN", "program": "dft", "energy_above_hull_meV_per_atom": 122, "magnetic_order": "ferrimagnetic"}, "notes_on_the_results": {"notes": ["In the calculated order, spins are parallel out to 2.44 Å, and opposed in all of the Mn2–Mn3 pairs at 2.56 Å and in all of the Co–Mn2 pairs at 2.89 Å. That leaves out the Mn atoms with smaller moments. An element's sites are numbered as they come in the structure. The real crystal's pattern can be another.", "Spin–orbit coupling is added to the collinear state by second variation. In r²SCAN the spin moments within atomic spheres are Mn1 0.24, Mn2 −3.10, Mn3 3.15, Co 1.41, Ir 0.04 μB. The magnetic atoms are taken to be those of Mn2, Mn3 and Co.", "The spins lie in the plane at right angles to c. Along c they cost 0.351 meV per magnetic atom more, so K = −2.35 MJ/m³, to within about 0.23 from the k-points and how they are summed.", "In meV per magnetic atom, the energy along a less that along c is made of −0.392 from spin–orbit coupling in second variation with smearing, +0.068 from removing the smearing and −0.027 from the dipolar fields between the atoms (without a sample's shape). Half the change in each element's spin–orbit energy is Mn +0.126, Co +0.004, Ir −0.466, Si +0.003. That splits what two elements cause together equally between them, and would add up to the first part if second order were exact.", "Orbital moments are means over a site's atoms, projected on orthogonalised (Löwdin) atomic orbitals, in second variation, and positive where parallel to the atom's spin.", "As a magnet it has no easy axis, and so no magnetic hardness.", "The dipolar part is summed over the spin density of the run without spin–orbit coupling. It leaves out each atom's field on itself, taking an atom to be all the points that lie nearest to it. With touching spheres as the atoms, it would be −0.026 meV per magnetic atom, in place of −0.027.", "In its projected form, r²SCAN sees the spin density only along the direction that is being tested, so a tilt of the spins away from that direction has no exchange field. Symmetry lets the spins cant when they lie along some of these directions. The projected form leaves out the energy of that canting, which can exceed the whole anisotropy, and reverse its sign.", "The finest k-mesh has 15,309 points. The directions' energies are summed on it by tetrahedra, which have no smearing but converge more slowly with the k-mesh. The density, the spin and orbital moments and the elements' shares have a Gaussian smearing of 0.1 eV. The PAW data and the cutoff, of 627 eV, are the defaults of the DFT code."]}, "run_times": {"this_property": ["r²SCAN single point (8 atoms, 567 k-points, spin-polarised): 71 s on 4 vCPUs (Intel Xeon).", "NumPy and SciPy, dipolar sum over the spin density: 7 s on 4 vCPUs (Intel Xeon).", "r²SCAN single point with force-theorem magnetic anisotropy, continued from the converged state, 2 runs (8 atoms, 567 k-points, spin-polarised): 10 min (4,536-point k-mesh for the non-self-consistent bands) and 20 min (15,309-point k-mesh for the non-self-consistent bands) on 4 vCPUs (Intel Xeon).", "Together these used 2.1 vCPU-hours."]}}